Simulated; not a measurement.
{"formula": "Fr2NaAmI6", "space_group": "Fm-3m", "property": "refractive index and optical absorption", "method": {"name": "r²SCAN+rVV10 by independent particles, moved to HSE06's gap, without excitons, local fields, phonons or spin–orbit coupling", "program": "dft", "known_error": "We have no test on magnets, and in our tests on 54 other crystals with direct gaps over 1.2 eV, it missed the refractive index measured below the gap by 3% on average."}, "notes": ["Spin–orbit coupling, which is left out, splits a partly filled f shell, and may change the gap and this spectrum markedly.", "The onsets share the error of HSE06's gap. We have no test on such magnets, and in our tests on four magnetic dioxides of actinides HSE06 missed the measured gap by 0.3 eV on average.", "The remaining notes are on the crystal's structure and ground state.", "Nearly all the compounds of Am and Fr from which the hull is built are copies of like elements' compounds, so a missing competing phase is likelier than usual.", "A partly filled 5f shell has several states in r²SCAN, and a calculation can end in one that is up to 0.1 eV per atom above the lowest, with another gap and another ranking of the magnetic orders. In our tests against measurement, r²SCAN bound trivalent americium too weakly, by about 0.8 eV for each Am atom, and tetravalent by 0.4. So it can make americium divalent where it really isn't.", "The ground state's moments on americium are the spins alone, without the orbital moments that spin–orbit coupling brings. In trivalent americium, the usual kind, the orbital moment cancels the spin, so americium may really have no moment.", "r²SCAN puts the filled 5f levels of americium too high and the empty ones too low, so the real gap may be much wider than r²SCAN's, as it was by 1.5 to 2 eV in our tests of three dioxides.", "r²SCAN+rVV10 can choose the wrong magnetic order, or give one to a crystal that really has none."], "caution": "The crystal's structure or ground state is in some doubt; see the notes after the results.", "structure": {"cell": {"a": 12.243}, "sites": [["Fr", "8c", 0.25, 0.25, 0.25], ["Na", "4a", 0, 0, 0], ["Am", "4b", 0.5, 0.5, 0.5], ["I", "24e", 0.2503, 0, 0]], "relaxed_in": "r²SCAN+rVV10", "starting_structure": "a guess, made by putting other elements into another crystal's structure, with its cell estimated from like compounds, by learned potentials and a fit to DFT's volumes"}, "values": {"refractive_index_at_long_wavelengths": 1.91, "electronic_permittivity": 3.65, "refractive_index_at_589_nm": 1.88, "abbe_number": null, "onset_of_direct_absorption_at_1_per_μm_eV": 1.83, "onset_above_band_gap_eV": 0.13, "onset_of_direct_absorption_at_10_per_μm_eV": 5.1, "direct_absorption_at_589_nm_per_μm": 8.9, "efficiency_of_an_ideal_solar_cell_0.5_μm_thick_by_direct_absorption_percent": 22.9}, "ground_state": {"method": "r²SCAN+rVV10", "program": "dft", "energy_above_hull_meV_per_atom": 5, "magnetic_order": "ferromagnetic", "kind_of_order_is_decided_in_this_method": false}, "notes_on_the_results": {"notes": ["Every transition is moved up by 1.51 eV, which makes the least direct gap 1.80 eV, as in HSE06. The band gap in HSE06 is 1.70 eV, and without phonons nothing is absorbed between the two.", "The transition across r²SCAN+rVV10's least direct gap, at L, is forbidden or nearly so: its Kane energy 2|p|²/m is under 0.01 eV. No transition at that point up to 3.0 eV higher has a mean Kane energy of 1 eV.", "The polarisations' onsets lie close together: their spread, from where one reaches 1 per μm to where all do, is 0.07 eV.", "Up to 9 eV, the mean ε₂, smoothed by 0.1 eV, has 5 peaks, of which the lowest in energy and the most prominent are 1.3 at 2.1 eV, 0.63 at 3.1 eV, 3.5 at 6.9 eV and 6.2 at 8.9 eV.", "Light of 589 nm lies above the direct gap, so the index there is the real part of a complex one, which we haven't tested and which can change fast with the wavelength. The mean index doesn't rise from 656 nm to 486, where it is 2.18 and 1.89, so it has no Abbe number.", "The mean indices, the absorption, its onsets and the efficiency are from n and k averaged over the three principal polarisations, whose permittivities are the eigenvalues of the complex tensor. The electronic permittivity is the mean of those eigenvalues in the static limit, and so needn't be the mean index squared. At 589 nm the three polarisations have indices of 1.76, 1.76 and 2.14, and coefficients 4πk/λ of 2.3, 2.3 and 22 per μm. Where the polarisations differ much, a real film or powder can be far from their mean, depending on its grains' size and orientation.", "Sunlight (AM1.5G) offers 22.6 mA/cm² above the band gap of 1.70 eV, of which a film 500 nm thick on a mirror, with no reflection at its front, absorbs 17.9 by direct transitions. With only the radiative loss of a perfect absorber with that gap, a film's efficiency would be 22.9%. That is as uncertain as the absorption near the edge.", "The shift exceeds the gap that it corrects, so the strength of the absorption near the edge is uncertain. Where that absorption is strong, the index is uncertain too, even at long wavelengths. In a magnet one shift for all transitions is crude, and those within an ion's own shell, which colour many such crystals, are missing. Its magnetic order, with its orbitals, has less symmetry than the given structure, and so adds to any difference between polarisations. Domains, or warmth, would average that part out. With Am, spin–orbit coupling could lower the edge by anything from almost nothing to about 1.2 eV, and no value from this spectrum is corrected for that. If p, d or f levels of Am and I form a band edge, spin–orbit coupling mixes them, which can brighten a weak or forbidden transition, though not one that parity forbids. r²SCAN+rVV10 misplaces the f levels of Am, so the transitions from or to them are unreliable.", "The order of its orbitals, or a slight distortion, splits polarisations that the given structure makes alike, so the spread of the onsets is unsure, and the birefringence may owe something to that order.", "The remaining notes are on the crystal's structure and ground state.", "The magnetic order is undecided, since the lowest states are too close to rank with confidence. The spins lie 8.6 Å or more apart and hardly couple, so they would be paramagnetic at all but the lowest temperatures.", "A distortion to a lower symmetry strains the crystal by up to 1.4% and shifts atoms by up to 0.02 Å, which is averaged out in the structure that is given."]}, "run_times": {"this_property": ["HSE06 single point with band energies, 2 runs (10 atoms, 16 k-points, bands at 2 k-points, spin-polarised): 2.9 to 3.6 min each on 32 vCPUs (Intel Xeon).", "PBEsol+U single point, 2 runs (10 atoms, 9 k-points, spin-polarised): 25 to 26 s each on 4 vCPUs (Intel Xeon).", "PBEsol+U search for the lowest filling of the orbitals (10 atoms, 9 k-points, spin-polarised, light settings): 7.6 min on 4 vCPUs (Intel Xeon).", "r²SCAN+rVV10 single point with independent-particle optics, 2 runs (10 atoms, 108 k-points, spin-polarised): 77 s (1 k-point for the optics, 27 empty bands) and 25 min (88 empty bands, k·p interpolation between the k-points) on 16 vCPUs (Intel Xeon).", "Together these used 11 vCPU-hours."]}}